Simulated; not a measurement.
{"formula": "SiC", "space_group": "P6_3mc", "property": "point defect", "of": {"defect": "Mg on Si's site", "site": ["Si", "2a", 0, 0, 0]}, "method": {"name": "HSE06 supercell at one k-point, with the atoms relaxed from where r²SCAN left them after a search in PBEsol, and corrected for its size, with r²SCAN's changes of energy in a larger supercell of 184 atoms", "program": "VASP 6.6.1, with our DFT code for the band gap and the permittivities, and pydefect 0.10.1 for the correction", "known_error": "This sort of defect wasn't checked systematically, but donors' levels deeper than 0.1 eV were 0.3 eV from measured ones on average, and anion vacancies' 0.5 eV; it binds localised holes less deeply than our study in r²SCAN, by up to 2 eV in the widest gaps; those tests had no larger supercell and no relaxation in the hybrid. This method failed a later check on impurities of many sorts, though it would have passed without the cases in Ge. It missed 11 of 52 measured levels, and we allowed at most a fifth. With each missed one put at a band edge, it was off by 17% of the gap on average, and a guess of mid-gap by 24%. That leaves out 54 more, which it hadn't settled or hadn't been run for. Of the 33 in hosts other than Ge it missed 2, and was off by 9%, against that guess's 24%."}, "notes": ["Each charge's spin was chosen in PBEsol, at a k-point that splits degenerate levels, so a higher one may be the true one. Only the nearest neighbours are listed, so longer bonds may be left out. An element's sites are numbered in the order in which the structure lists them.", "The remaining notes are on the crystal's structure and ground state.", "A crystal with this formula and space group has been made, but this one began from another, predicted structure, and needn't have the same arrangement of atoms.", "The gap in r²SCAN is typically 20 to 30% too narrow, by our tests."], "caution": "Some of these results are doubtful; see the notes after them.", "structure": {"cell": {"a": 3.078, "c": 10.076}, "sites": [["Si", "2a", 0, 0, 0], ["Si", "2b", "1/3", "2/3", 0.2501], ["C", "2a", 0, 0, 0.1874], ["C", "2b", "1/3", "2/3", 0.4381]], "relaxed_in": "r²SCAN", "starting_structure": "a calculated one from the Alexandria database"}, "values": {"host_band_gap_eV": 3.14, "stable_charges": [1, 0, -1, -2], "transition_levels": [{"charges": "+1/0", "above_valence_band_eV": 0.13, "below_conduction_band_eV": 3.01}, {"charges": "0/-1", "above_valence_band_eV": 0.7, "below_conduction_band_eV": 2.45}, {"charges": "-1/-2", "above_valence_band_eV": 1.2, "below_conduction_band_eV": 1.95}], "capture_of_a_carrier": {"charge_before": -1, "captures": "electron", "zero_phonon_line_eV": 1.95, "relaxation_energy_eV": 0.3, "mean_phonon_energy_meV": 86, "huang_rhys_factor": 3.4, "classical_barrier_to_nonradiative_capture_eV": 2.31, "emission_peak_if_radiative_eV": 1.65, "emission_width_at_300_K_eV": 0.39}}, "ground_state": {"method": "r²SCAN", "program": "our DFT code", "energy_above_hull_meV_per_atom": 0, "magnetic_order": "none"}, "notes_on_the_results": {"notes": ["Charges from +2 to −2 were calculated, in a supercell of 96 atoms whose images lie 10.1 Å apart. There, at one mean-value k-point, away from Γ, VASP relaxed 36 defect structures with PBEsol, and then, with r²SCAN, the best at each charge that the defect held. A relaxation stops, often at its first step in the second functional, once it is predicted to gain under 4 meV more in the first or 8 meV in the second, and that gain is counted. One that runs out of steps may have up to 50 meV left. The size correction (after Kumagai and Oba) uses a static permittivity of 9.8 to 10.4 by axis. Each of two sites of Si had its own search through the charges. The numbers here are for the site Si1, on which the defect costs least in PBEsol at a charge of −2.", "VASP then relaxed the perfect cell and six of the defect's structures in HSE06, on the same lattice. The perfect cell's atoms hardly moved. The valence-band top is the perfect cell's highest level, moved by r²SCAN's step from its k-point to the true top, and the gap of 3.1 eV is HSE06's by our DFT code.", "With r²SCAN, VASP also relaxed the states that are stable or nearly so in a larger supercell, of 184 atoms whose images lie 13.0 Å apart, and corrected them likewise. That changed their energies by −0.06 eV at −1 and −0.07 eV at −2. HSE06 wasn't run in that cell, and its energies at those charges are given the same changes.", "As the Fermi level rises through the gap, the defect's charge goes from +1 to 0, then −1, then −2. (+1/0) lies 0.13 eV above the valence-band top and 3.01 eV below the conduction-band bottom. (0/−1) lies 0.70 eV above the valence-band top and 2.45 eV below the conduction-band bottom. (−1/−2) lies 1.20 eV above the valence-band top and 1.95 eV below the conduction-band bottom.", "Counting from the valence-band top, the study from r²SCAN's energies, in the same gap, has (0/−1) not settled; (−1/−2) at 1.29 eV. That study's energy at a charge of −1 isn't plain r²SCAN's, whose self-interaction tends to spread a carrier. The trapped hole's energy is taken from its orbital, as calculated in the same structure without that carrier.", "At a charge of −2, it has 4 C at 2.08 Å, where Si had 4 C at 1.88 Å. At a charge of −1, with one unpaired electron and 55% of the atoms' spin on two C, it has 4 C at 2.06 to 2.13 Å, where Si had 4 C at 1.88 Å. At a charge of 0, with two unpaired electrons and 59% of the atoms' spin on three C, it has 4 C at 2.04 to 2.16 Å, where Si had 4 C at 1.88 Å. At a charge of +1, with one unpaired electron and 68% of the atoms' spin on four C, it has 4 C at 2.10 to 2.15 Å, where Si had 4 C at 1.88 Å.", "The defect's own relaxation in HSE06 gained 0.03 eV at +1, 0.01 eV at 0, 0.01 eV at −1 and 0.00 eV at −2. With self-interaction taken out, the study in r²SCAN traps a hole 1.29 eV from the valence-band top, at a charge of −1. Methods can differ by half an eV or more on such a carrier, even on one structure.", "At a charge of −1 the defect can capture an electron from the conduction-band bottom, which frees 1.95 eV. The atoms then move, by 0.6 amu^½ Å in mass-weighted distance, and give 0.30 eV to phonons, so the emission peaks at 1.65 eV. Of that relaxation, 0.09 eV is the correction for the cell's size, mostly for the ions' polarisation beyond it. The motion and its forces are only those within the cell. By the forces that set off that motion, the phonons' mean energy is 86 meV, and so the Huang–Rhys factor is 3.4. That makes the band 0.37 eV wide at half its height in the cold, and 0.39 eV at 300 K. The two states' parabolas cross 2.3 eV up, which is the classical barrier to capture without light. Any error in HSE06's gap passes into these energies. Stiff modes rule the phonons' mean energy, so the Huang–Rhys factor is a lower bound. In our one test, HSE06 put the emission of C in GaN 0.6 eV too low.", "The levels on the other site are only for information, and are from r²SCAN's energies in the first supercell, counted from HSE06's valence-band top. On Si2 it costs 0.09 eV more in mid-gap, and has (0/−1) not settled; (−1/−2) at 1.39 eV. So a lower state on another site may have been missed.", "These further numbers aren't settled. A state at a charge of +2 isn't counted, since a carrier is held only weakly or loosely, and a distortion that wasn't calculated might trap it. If it is counted, then by HSE06's own states, at +2, +1, 0, −1 and −2, the uncounted state at a charge of +2 misses being stable by 0.89 eV. The energy of so spread a hole depends on the cell. At its one k-point, the perfect crystal's highest filled level lies 0.13 eV below the valence-band top, and the hole gains up to 0.13 eV by exchange with itself.", "HSE06 often makes so wide a gap too narrow, by a few tenths of an eV or, in the widest, by over 2 eV, so levels may lie further from one edge or both than is given, and one just inside the true gap may be missed.", "The remaining notes are on the crystal's structure and ground state.", "Another structure of this formula is level with the crystal within the error of its estimate. The estimate rests on a stored DFT result in VASP's r²SCAN, shifted by a fit to the scale of our DFT code's r²SCAN. Only the shift depends on a structure that a learned potential relaxed."]}, "run_times": {"this_property": ["Our DFT code, r²SCAN single point (8 atoms, 192 k-points): 10 s on 4 vCPUs (Intel Xeon).", "Our DFT code, HSE06 single point with band energies (8 atoms, 192 k-points, bands at 2 k-points): 10 s on 16 vCPUs (Intel Xeon).", "Our DFT code, r²SCAN single point with band energies (8 atoms, 300 k-points, bands at 4 k-points): 7 s on 4 vCPUs (Intel Xeon).", "Our DFT code, r²SCAN DFPT Γ-point phonons, permittivity and Born charges with their ground state (8 atoms, 192 k-points, 192-point k-mesh for the density and further k-points of its own for the field's response): 13 s on 16 vCPUs (Intel Xeon).", "pydefect, finite-size charge corrections, 53 runs: 1 to 4 s each on 4 vCPUs (AMD EPYC), summing to 2.0 min.", "Its runs, timed or not, include those on the perfect crystal, and the semilocal search for the defect's structures."]}}